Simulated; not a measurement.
{"formula": "Ba2S3", "space_group": "I4_1md", "property": "Raman spectrum", "method": {"name": "harmonic modes at Γ, from force constants by displacements in r²SCAN+rVV10, and Born charges and Raman tensors by perturbation theory in r²SCAN, with Placzek's formula for a powder's areas at 532 nm and 300 K, off resonance", "program": "The DFT code, with our own scripts for the modes, their symmetries and their areas", "known_error": "In our tests on 40 insulators, half of 110 measured Raman lines were met within 1.4%, and nine in ten within 7%; the line of largest area was the one that is measured strongest in 8 of 10 crystals (whose spectra we took from memory), and no efficiency was set against a measured one."}, "notes": ["Strongest means of largest area. Widths aren't calculated, and a narrow line may stand taller.", "Only a few kinds of bond are examined in naming a mode's motion, so it may also stretch others.", "Polar modes are given at their transverse frequencies, with only the Raman area that is scattered within about 15 cm⁻¹ of those. Their longitudinal and oblique waves scatter at other frequencies, and are left out of the lines, the total and the shares.", "The remaining notes are on the crystal's structure and ground state.", "The gap in r²SCAN+rVV10 is typically 20 to 30% too narrow, by our tests."], "caution": "Some of these results are doubtful; see the notes after them.", "values": {"lines_allowed_by_symmetry": 18, "strongest_line_cm-1": 478, "strongest_line_percent_of_area": 27, "strongest_line_efficiency_1e-9_per_cm_per_sr": 160, "total_efficiency_1e-9_per_cm_per_sr": 610, "lines": [{"frequency_cm-1": 34, "symmetry": "E", "area_percent_of_strongest": null, "kinetic_energy_and_motion": "Ba 76%, S 24%"}, {"frequency_cm-1": 68, "symmetry": "E", "area_percent_of_strongest": 2, "kinetic_energy_and_motion": "S 61%, Ba 39%"}, {"frequency_cm-1": 78, "symmetry": "E", "area_percent_of_strongest": 7, "kinetic_energy_and_motion": "Ba 93%"}, {"frequency_cm-1": 93, "symmetry": "B1", "area_percent_of_strongest": 15, "kinetic_energy_and_motion": "Ba 96%"}, {"frequency_cm-1": 99, "symmetry": "A1", "area_percent_of_strongest": 15, "kinetic_energy_and_motion": "Ba 97%"}, {"frequency_cm-1": 101, "symmetry": "E", "area_percent_of_strongest": 16, "kinetic_energy_and_motion": "Ba 68%, S 32%"}, {"frequency_cm-1": 115, "symmetry": "B1", "area_percent_of_strongest": 8, "kinetic_energy_and_motion": "Ba 99%"}, {"frequency_cm-1": 134, "symmetry": "E", "area_percent_of_strongest": 15, "kinetic_energy_and_motion": "S 76%, Ba 24%; shifts S₂ groups"}, {"frequency_cm-1": 153, "symmetry": "B2", "area_percent_of_strongest": 54, "kinetic_energy_and_motion": "S 100%; turns S₂ groups"}, {"frequency_cm-1": 161, "symmetry": "A1", "area_percent_of_strongest": 6, "kinetic_energy_and_motion": "S 75%, Ba 25%; shifts S₂ groups"}, {"frequency_cm-1": 172, "symmetry": "B1", "area_percent_of_strongest": 8, "kinetic_energy_and_motion": "S 96%; shifts S₂ groups"}, {"frequency_cm-1": 190, "symmetry": "E", "area_percent_of_strongest": 60, "kinetic_energy_and_motion": "S 94%; turns S₂ groups"}, {"frequency_cm-1": 195, "symmetry": "A1", "area_percent_of_strongest": 5, "kinetic_energy_and_motion": "S 96%"}, {"frequency_cm-1": 207, "symmetry": "E", "area_percent_of_strongest": 4, "kinetic_energy_and_motion": "S 91%"}, {"frequency_cm-1": 211, "symmetry": "B1", "area_percent_of_strongest": 4, "kinetic_energy_and_motion": "S 100%"}, {"frequency_cm-1": 225, "symmetry": "E", "area_percent_of_strongest": 9, "kinetic_energy_and_motion": "S 90%"}, {"frequency_cm-1": 477, "symmetry": "B1", "area_percent_of_strongest": 44, "kinetic_energy_and_motion": "S 100%; stretches S–S"}, {"frequency_cm-1": 478, "symmetry": "A1", "area_percent_of_strongest": 100, "kinetic_energy_and_motion": "S 100%; stretches S–S"}], "optical_modes_by_where_symmetry_allows_them": {"Raman": "5B1 + B2", "Raman and infrared": "4A1 + 8E", "neither Raman nor infrared": "A2"}, "mean_electronic_permittivity": 4.9}, "structure": {"cell": {"a": 5.949, "c": 16.089}, "sites": [["Ba", "4a", 0, 0, 0], ["Ba", "4a", 0, 0, 0.4003], ["S", "4a", 0, 0, 0.1978], ["S", "8b", 0, 0.3227, 0.8376]], "relaxed_in": "r²SCAN+rVV10", "starting_structure": "a calculated one from the Materials Project"}, "ground_state": {"method": "r²SCAN+rVV10", "program": "dft", "energy_above_hull_meV_per_atom": 39, "magnetic_order": "none"}, "notes_on_the_results": {"notes": ["Its lines under 50 cm⁻¹ aren't counted among the strongest, in the shares or in the efficiencies. They lie close to the laser's own line, and their areas go nearly as the inverse square of an unsure frequency. As calculated, and in percent of the strongest line above 50 cm⁻¹, the area is 48 at 34 cm⁻¹.", "A spectrum might not resolve the strongest and the line at 476.7 cm⁻¹. As one line, they would have an efficiency of 235 × 10⁻⁹ per cm and steradian, but only vibrations that symmetry makes equal count as one line here.", "In the vibration at 478 cm⁻¹, with the largest move of an atom taken as 0.1 Å, the first-order changes of length include +0.20 Å for S–S (2.11 Å long) and −0.06 to +0.04 Å for Ba–S (3.07 to 3.31 Å long, and changing most at 3.24).", "For the three strongest lines above 50 cm⁻¹, the sites with at least 15% of the kinetic energy are: S2 (100%) in the A1 line at 478 cm⁻¹; S2 (77%) and S1 (18%) in the E line at 190 cm⁻¹; S2 (100%) in the B2 line at 153 cm⁻¹. An element's sites are numbered in the structure's order.", "With a least direct gap of only 1.80 eV in r²SCAN+rVV10, the Raman strengths are rough, and in our test a gap of 1.2 eV gave ZnO the wrong strongest line. They grow fast as a gap narrows, so any error in the gap shows in them, and a laser of 2.33 eV that is near the real gap, or above it, gives other strengths, by resonance.", "A separate calculation of its harmonic spectrum, by frozen waves, found no imaginary mode at its own wavevectors."]}, "run_times": {"this_property": ["r²SCAN+rVV10 finite-difference Γ-point phonons with their ground state (10 atoms, 75 k-points): 43 s on 16 vCPUs (AMD EPYC).", "r²SCAN DFPT permittivity and Born charges with their ground state (10 atoms, 75 k-points, further k-points of its own for the field's response): 19 s on 16 vCPUs (AMD EPYC).", "r²SCAN DFPT Raman tensors and χ⁽²⁾ with their ground state (10 atoms, 4×4×4 k-mesh, 6×6×6 k-mesh for the density and further k-points of its own for the field's response): 87 s on 16 vCPUs (AMD EPYC).", "Together these used 40 vCPU-minutes."]}}